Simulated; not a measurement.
{"formula": "Mg2Al2S5", "space_group": "P-3m1", "property": "lattice thermal conductivity", "of": {"temperature_K": 600}, "method": {"name": "the phonons' Boltzmann equation with three-phonon, four-phonon and isotope scattering, and wave-like tunnelling between branches, on forces from r²SCAN+rVV10", "program": "The DFT code, phono3py 4.13 and FourPhonon 1.3, with our own scripts for the force constants", "known_error": "In our test of r²SCAN+rVV10 near 300 K on 14 crystals of layers or chains, and none of molecules, it was typically a factor of 1.4 from the measured value, and mostly too high."}, "notes": ["The crystal is taken as perfectly ordered, and any mixing of its elements on one kind of site, as in a solid solution, would usually lower the conductivity, and greatly if their masses differ widely.", "The conductivity is a mean over directions, for the perfect lattice as it is at 0 K, whether or not that survives to this temperature.", "The force constants were fitted to the forces in 100 randomly displaced supercells, with Born charges found by perturbation theory with r²SCAN.", "The strongest bonds set the cubic forces' share, which says little of a loosely held atom.", "The carriers' medians are weighted by the heat that each mode carries, and that of the free path needn't be the product of the other two. These medians follow whichever modes still carry the heat, so more scattering can raise them.", "Branches are counted from the lowest at each wavevector.", "The phonons' mesh has 867 wavevectors, and a listed mode's share of the heat is that of all its equivalent wavevectors together. The modes nearest Γ also stand for the longer waves that the mesh misses, so their shares, and those of the lowest frequencies, depend on the mesh.", "Tunnelling between branches is in the conductivity, and is left out of the shares of the heat and of the medians.", "An element's sites are numbered in the order in which the structure lists them.", "Wavevectors q are in the reciprocal axes of the conventional cell.", "The remaining notes are on the crystal's structure and ground state.", "The gap in r²SCAN+rVV10 is typically 20 to 30% too narrow, by our tests."], "caution": "Some of these results are doubtful; see the notes after them.", "structure": {"cell": {"a": 3.683, "c": 15.205}, "sites": [["Mg", "2d", "1/3", "2/3", 0.0992], ["Al", "2d", "1/3", "2/3", 0.6692], ["S", "1a", 0, 0, 0], ["S", "2d", "1/3", "2/3", 0.3934], ["S", "2d", "1/3", "2/3", 0.811]], "relaxed_in": "r²SCAN+rVV10", "starting_structure": "a calculated one, made by putting other elements into a structure from the Materials Project or the Crystallography Open Database and relaxing it with the learned potential PET-OMat"}, "values": {"conductivity_W_per_m_K": 5.0, "conductivity_by_axis_W_per_m_K": {"a": 7.1, "b": 7.1, "c": null}, "isotopically_pure_conductivity_W_per_m_K": 5.0, "conductivity_in_100_nm_grains_W_per_m_K": 3.9, "frequency_below_which_heat_is_carried_in_100_nm_grains_cm-1": {"50%": 113, "90%": 203}, "percent_of_heat_by_the_lowest_three_branches_in_100_nm_grains": 41, "lattice_thermal_diffusivity_mm2_per_s": 2.5, "isochoric_heat_capacity_MJ_per_m3_K": 2.01, "heat_carriers": {"median_free_path_nm": 13, "median_speed_km_per_s": 3.3, "median_lifetime_ps": 3.8, "percent_of_heat_capacity_that_carries_half_the_heat": 2.6}, "frequency_below_which_heat_is_carried_cm-1": {"50%": 94, "90%": 188}, "percent_of_heat_by_frequency_cm-1": {"0 to 25": 6, "25 to 50": 25, "50 to 75": 10, "75 to 100": 12, "100 to 125": 13, "125 to 150": 11, "150 to 175": 10, "175 to 200": 5, "200 to 225": 2, "225 to 250": 1, "over 250": 4}, "percent_of_heat_by_branch": {"1": 15, "2": 17, "3": 19, "4": 7, "5": 6, "6": 6, "7 to 27": 30}, "modes_that_carry_the_most_heat": [{"branch": 3, "at": "q = (1/17, 0, 0)", "equivalent_wavevectors": 6, "frequency_cm-1": 44, "speed_km_per_s": 6.9, "lifetime_ps": 23, "percent_of_heat": 6.1}, {"branch": 3, "at": "q = (1/17, 0, 1/3)", "equivalent_wavevectors": 6, "frequency_cm-1": 47, "speed_km_per_s": 5.8, "lifetime_ps": 17, "percent_of_heat": 3.4}, {"branch": 3, "at": "q = (0, 1/17, 1/3)", "equivalent_wavevectors": 6, "frequency_cm-1": 46, "speed_km_per_s": 5.8, "lifetime_ps": 15, "percent_of_heat": 3.2}, {"branch": 2, "at": "q = (1/17, 0, 0)", "equivalent_wavevectors": 6, "frequency_cm-1": 25, "speed_km_per_s": 4.0, "lifetime_ps": 33, "percent_of_heat": 2.8}, {"branch": 1, "at": "q = (1/17, 0, 0)", "equivalent_wavevectors": 6, "frequency_cm-1": 16, "speed_km_per_s": 3.2, "lifetime_ps": 40, "percent_of_heat": 2.5}, {"branch": 2, "at": "q = (1/17, 1/17, 1/3)", "equivalent_wavevectors": 12, "frequency_cm-1": 47, "speed_km_per_s": 3.9, "lifetime_ps": 12, "percent_of_heat": 1.6}, {"branch": 2, "at": "q = (0, 1/17, 1/3)", "equivalent_wavevectors": 6, "frequency_cm-1": 31, "speed_km_per_s": 3.2, "lifetime_ps": 24, "percent_of_heat": 1.6}, {"branch": 4, "at": "q = (1/17, 1/17, 1/3)", "equivalent_wavevectors": 12, "frequency_cm-1": 73, "speed_km_per_s": 4.0, "lifetime_ps": 11, "percent_of_heat": 1.6}], "heat_capacity_weighted_anharmonic_linewidth_percent_of_frequency": 3.0, "cubic_forces_at_classical_thermal_displacements_percent_of_harmonic": 25, "four_phonon_percent_of_heat_carrying_phonons_scattering": 12, "tunnelling_percent_of_conductivity": 5}, "ground_state": {"method": "r²SCAN+rVV10", "program": "dft", "energy_above_hull_meV_per_atom": 29, "magnetic_order": "none"}, "notes_on_the_results": {"notes": ["The lowest value by direction isn't settled, since much of it is tunnelling between modes, which this method overestimates across weakly bound layers or chains. So only the highest counts as a value.", "The conductivity would be 14% higher without four-phonon scattering, and 4% lower in the relaxation-time approximation.", "Our own correction for the longest sound waves, which phono3py's mesh samples poorly, gives 9% of the conductivity.", "The grains' walls are taken to scatter every phonon. The conductivity in grains includes 0.27 W/(m K) of tunnelling, which was calculated again with the walls' scattering added to the modes' widths.", "Tunnelling isn't calculated again for the mean values without four-phonon scattering and with one isotope of each element, but is held at 0.27 W/(m K).", "By the fitted force constants, the lowest optical mode at Γ is 54 cm⁻¹, moving the atoms mostly perpendicular to c, with 56% of its kinetic energy on S (49% on S2) and 42% on Al; and the lowest mode of the waves that double the cell, at A, is 20 cm⁻¹, moving the atoms mostly perpendicular to c, with 62% of its kinetic energy on S (28% on S3 and 19% on S2), 22% on Mg and 17% on Al. Under 40 cm⁻¹ the fit can be off by tens of cm⁻¹, and can hide a weak instability. A mode can be low because its atoms are heavy, so these shares needn't show which atom is held most loosely.", "A separate calculation of its harmonic spectrum, by frozen waves, found no imaginary mode at its own wavevectors."]}, "run_times": {"this_property": ["Drawing of randomly displaced supercells: 1 s on 4 vCPUs (AMD EPYC).", "r²SCAN+rVV10 single point, 92 runs: from 4 s (27 atoms, 18 k-points) to 16 s (45 atoms, 24 k-points) on 16 vCPUs (AMD EPYC), summing to 12 min.", "r²SCAN+rVV10 single point, 12 runs (27 atoms): from 9 s to 11 s (both of those: 9 k-points) on 4 vCPUs (AMD EPYC), summing to 2.1 min.", "r²SCAN DFPT permittivity and Born charges with their ground state (9 atoms, 144 k-points, further k-points of its own for the field's response): 79 s on 4 vCPUs (AMD EPYC 7R43).", "phono3py and FourPhonon, phonon Boltzmann transport with three-phonon scattering and randomly sampled four-phonon processes, after a fit of force constants to given forces (9 atoms, 867 three-phonon q-points): 2.4 min on 16 vCPUs (AMD EPYC).", "Together these used 4.0 vCPU-hours."]}}